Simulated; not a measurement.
{"formula": "Ta4CoNi", "space_group": "P4/mcc", "property": "relaxed structure and formation energy", "method": {"name": "r²SCAN", "program": "our DFT code", "known_error": "On alloys and other crystals with few anions or none in our tests, it missed measured formation enthalpies by 0.05 eV per atom and volumes by 1.5% on average. Its competing phases and elements may have used any of our builds. Put on one zero, their energies agreed within 0.13 meV per atom in nine of ten, but about one magnetic run in fifty ended in another state."}, "notes": ["A learned potential took the relaxation's first steps, and DFT finished it. No distortion of lower symmetry was looked for, except any that an order of spins or orbitals brings, so the crystal may be unstable against one.", "The values with spin–orbit coupling rest on a further run, with no atom moved. All the others leave it out. In our tests on six compounds, our DFT code and VASP differed by 0.01 eV per atom on average in the coupling's effect on the formation energy.", "The hull is built from a list of measured and predicted phases of these elements, in the same method. Most of those were relaxed by a learned potential and then loosely by DFT, which in a few left the potential's cell as it was.", "In our tests the cohesive energies of 22 transition metals missed by 0.4 eV per atom on average, and a compound carries its elements' errors in proportion.", "The states at the Fermi level are averaged over about 0.1 eV.", "The formation energy is relative to bcc Ta, ferromagnetic fcc Co (lower in r²SCAN than its usual form) and ferromagnetic fcc Ni.", "r²SCAN puts the magnetic metals Cr, Fe and Co too low in energy beside many of their compounds, so one that has been made can seem unstable, most of all where that element is among its competing phases. In our tests, the formation energies of CoSb, Co₂P, Zr₂Co, HfCo₂, FeGe, FeSi and Cr₃Si lay about 0.1 to 0.2 eV per atom above measured ones, but those of Pt's alloys with Cr or Fe (CrPt₃, FePt, FePt₃ and Fe₃Pt) lay about as far below."], "structure": {"cell": {"a": 6.137, "c": 4.901}, "sites": [["Ta", "8m", 0.1574, 0.337, 0], ["Co", "2a", 0, 0, 0.25], ["Ni", "2c", 0.5, 0.5, 0.25]], "relaxed_in": "r²SCAN", "before_relaxation": {"source": "a calculated one from the Alexandria database", "space_group": "P4/mcc", "cell": {"a": 6.191, "c": 4.914}, "sites": [["Ta", "8m", 0.1569, 0.3376, 0], ["Co", "2a", 0, 0, 0.25], ["Ni", "2c", 0.5, 0.5, 0.25]]}}, "values": {"formation_energy_eV_per_atom": -0.217, "energy_above_hull_meV_per_atom": 0, "cohesive_energy_eV_per_atom": 7.08, "band_gap_eV": 0.0, "states_at_fermi_level_per_eV_per_atom": 0.98, "unenhanced_sommerfeld_coefficient_mJ_per_K2_per_mol_of_atoms": 2.3, "density_g_per_cm3": 15.14, "volume_Å3_per_atom": 15.38, "magnetic_order": "none", "formation_energy_with_spin_orbit_eV_per_atom": -0.229, "band_gap_with_spin_orbit_eV": 0.0, "states_at_fermi_level_with_spin_orbit_per_eV_per_atom": 0.93, "dimensions_of_bonding": 3, "is_polar": false, "nearest_neighbours_Å": {"Co–Co": 2.45, "Ni–Ni": 2.45, "Ta–Co": 2.59}, "neighbours": {"Ta": "2 Co at 2.59 Å, 2 Ni at 2.63 Å and 11 Ta at 2.78 to 3.29 Å", "Co": "2 Co at 2.45 Å and 8 Ta at 2.59 Å", "Ni": "2 Ni at 2.45 Å and 8 Ta at 2.63 Å"}, "lowest_mixture_of_other_formulas": [{"formula": "Ta2Co", "space_group": "I4/mcm", "share_of_atoms": 0.5, "formation_energy_eV_per_atom": -0.18, "structure_is_from": "the Materials Project"}, {"formula": "Ta2Ni", "space_group": "I4/mcm", "share_of_atoms": 0.5, "formation_energy_eV_per_atom": -0.253, "structure_is_from": "the Materials Project"}], "energy_above_that_mixture_meV_per_atom": 0}, "notes_on_the_results": {"notes": ["Another structure of this formula, one from the Materials Project in space group I422, lies 3 meV per atom below the crystal, which counts as a tie, and has nearly the same volume.", "No lower state came from starting with parallel or opposed spins."]}, "run_times": {"relaxation_and_ground_state": ["The learned potential PET-OMat, first guess at the structure, which DFT may not use (12 atoms): 8 s on 4 vCPUs (AMD EPYC).", "Our DFT code, r²SCAN single point, 8 runs (12 atoms): from 10 s (192 k-points, light settings) to 39 s (160 k-points, spin-polarised, light settings) on 4 vCPUs (Intel Xeon), summing to 2.6 min.", "Our DFT code, r²SCAN single point, 4 runs (24 atoms, spin-polarised, light settings): from 10 s (80 k-points) to 24 s (96 k-points) on 16 vCPUs, summing to 74 s.", "Our DFT code, r²SCAN relaxation (12 atoms, 200 k-points, 5 steps): 15 s on 16 vCPUs (Intel Xeon).", "Our DFT code, r²SCAN single point with band energies (12 atoms, 250 k-points, bands at 138 k-points): 7 s on 16 vCPUs (AMD EPYC).", "Our DFT code, r²SCAN single point with density of states (12 atoms, 108 k-points, 864-point k-mesh for the density of states): 30 s on 4 vCPUs (Intel Xeon).", "Our DFT code, r²SCAN+SOC single point with density of states (12 atoms, 108 k-points, 864-point k-mesh for the density of states): 73 s on 16 vCPUs (Intel Xeon).", "Together these used 58 vCPU-minutes."]}}